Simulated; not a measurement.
{"formula": "La3Al2Ge2", "space_group": "C2/m", "property": "plasma frequency and Fermi velocity", "method": {"name": "r²SCAN", "program": "The DFT code and BoltzTraP2 26.3.1", "known_error": "In our tests on 28 metals, its plasma frequencies missed the measured ones by 13% in the median and were mostly too high, most of all in the magnets Fe and FeSn, at 1.7 and 2.6 times the measured."}, "notes": ["BoltzTraP2 interpolated the bands from 319 irreducible k-points. The sums over the Fermi surface are at 300 K, without spin–orbit coupling. The plasma frequency is Drude's, unscreened. All electrons are taken to have one mean free path λ, which isn't calculated. Correlations that make electrons heavier are left out."], "caution": "The crystal's structure or ground state is in some doubt; see the notes after the results.", "values": {"plasma_frequency_eV": 2.52, "rms_fermi_velocity_1e5_m_per_s": 3.61, "resistivity_times_mean_free_path_1e-16_ohm_m2": 29.4, "lowest_plasma_frequency_eV": 2.41, "highest_plasma_frequency_eV": 2.64, "resistivity_times_mean_free_path_along_best_axis_1e-16_ohm_m2": 28.0, "resistivity_times_mean_free_path_along_worst_axis_1e-16_ohm_m2": 31.0}, "structure": {"cell": {"a": 11.385, "b": 4.415, "c": 8.394, "beta": 117.83}, "sites": [["La", "2a", 0, 0, 0], ["La", "4i", 0.1594, 0, 0.6184], ["Al", "4i", 0.3098, 0, 0.07], ["Ge", "4i", 0.4552, 0, 0.6917]], "relaxed_in": "r²SCAN", "starting_structure": "a calculated one from the Alexandria database"}, "ground_state": {"method": "r²SCAN", "program": "dft", "energy_above_hull_meV_per_atom": 50, "magnetic_order": "none"}, "notes_on_the_results": {"notes": ["The plasma frequency is 2.64 eV at 19° from the normal to the ab plane, 2.51 along b and 2.41 at 19° from a, with a root mean square of 2.52. On their own k-mesh, these sums have 0.50 states per eV and atom at the Fermi level.", "The resistivity times λ is 28.0 × 10⁻¹⁶ Ω m² at 16° from [101], 29.3 along b and 31.0 at 3° from [10−1], with a harmonic mean of 29.4.", "The remaining notes are on the crystal's structure and ground state.", "The crystal lies 50 meV per atom above another structure of this formula, one from our own calculations in space group Immm."]}, "run_times": {"this_property": ["r²SCAN single point with band energies, 3 runs (7 atoms, 240 k-points): from 8 s (bands at 319 k-points) to 12 s (bands at 320 k-points) on 16 vCPUs (Intel Xeon), summing to 29 s.", "BoltzTraP2, band interpolation and Boltzmann transport, 2 runs (7 atoms): 2 s (4 bands, 124 irreducible k-points) and 2 s (5 bands, 319 irreducible k-points) on 4 vCPUs (AMD EPYC).", "Together these used 8.0 vCPU-minutes."]}}